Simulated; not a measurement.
{"formula": "MgCr2O6", "space_group": "Amm2", "property": "orbital make-up of the electronic states", "method": {"name": "r²SCAN+U (U = 1 eV on Cr), with Löwdin's projections of the states", "program": "our DFT code", "known_error": "In our tests on eleven compounds of Cr to Ni, VASP's U, which acts on other orbitals than our DFT code's, gave the d states 1 to 9 points more of the valence edge, in one made the lowest empty state another band's, and moved the d states' centre up by up to 0.4 eV and the anion's p down by up to 0.6 in the five where those were compared, while another choice of orbitals often changes a share by 10 to 60% of itself."}, "notes": ["Our DFT code projects the states on free atoms' orbitals, made orthogonal by Löwdin's method, and our own script averages over energy, so counts and shares are approximate.", "A shell's centre is the mean energy of the middle 80% of its filled states, over all its element's atoms, and its marks are the means around their 10% and 90% points. Its count includes its share of the bonds, so a formally empty shell has one too.", "What a shell has below the lowest energy that is counted, as in the 2s bands of N, O and F, is left out, so its count can be short.", "Energies are from the valence-band top, and states are counted down to −12 eV. A shell may have gaps between its marks, so its centre is a mean and needn't be a level. Weight in a distant band can pull a mark far out, and the centre too.", "The U lowers the filled states of the shell that it acts on and raises the empty ones, so these figures depend on its size.", "The shares of the highest filled and the lowest empty state are means over any states that are degenerate with them. Those within 0.3 eV can differ, since a flatter band nearby can outweigh that state.", "The rest of the states lies in shells that aren't named, such as most elements' outer s, or in no orbital, as between the atoms. Most metals' empty p shells aren't projected on, so their neighbours' counts and shares take in part of that weight.", "The remaining notes are on the crystal's structure and ground state.", "In our tests on oxides, the gap in r²SCAN with a U missed measured ones by 0.5 eV on average, and was about as often too wide as too narrow.", "r²SCAN+U can choose the wrong magnetic order, or give one to a crystal that really has none."], "caution": "The crystal's structure or ground state is in some doubt; see the notes after the results.", "structure": {"cell": {"a": 5.06, "b": 5.399, "c": 9.589}, "sites": [["Mg", "2a", 0, 0, 0], ["Cr", "2a", 0, 0, 0.3749], ["Cr", "2b", 0.5, 0, 0.5066], ["O", "2a", 0, 0, 0.2071], ["O", "2b", 0.5, 0, 0.668], ["O", "8f", 0.2429, 0.2186, 0.4438]], "relaxed_in": "r²SCAN+U (U = 1 eV on Cr)", "starting_structure": "a calculated one from the Alexandria database"}, "values": {"filled_shells": {"Cr 3d": {"electrons_per_atom": 3.9, "centre_eV": -3.58, "lower_mark_eV": -5.1, "upper_mark_eV": -0.3}, "O 2p": {"electrons_per_atom": 4.8, "centre_eV": -2.88, "lower_mark_eV": -4.8, "upper_mark_eV": -0.9}}, "shares_within_0.3_eV_of_the_valence_band_top_percent": {"Cr 3d": 61, "O 2p": 35, "the rest": 4}, "shares_within_0.3_eV_of_the_conduction_band_bottom_percent": {"Cr 3d": 54, "O 2p": 38, "the rest": 8}, "shares_of_the_highest_filled_state_percent": {"Cr 3d": 55, "O 2p": 40, "the rest": 5}, "shares_of_the_lowest_empty_state_percent": {"Cr 3d": 58, "O 2p": 33, "the rest": 9}, "other_spins_edge_below_the_valence_band_top_eV": 0.37, "other_spins_edge_above_the_conduction_band_bottom_eV": 0.57, "top_and_bottom_have_opposite_spins": false}, "ground_state": {"method": "r²SCAN+U", "program": "our DFT code", "energy_above_hull_meV_per_atom": 84, "magnetic_order": "ferromagnetic", "kind_of_order_is_decided_in_this_method": false}, "notes_on_the_results": {"notes": ["The remaining notes are on the crystal's structure and ground state.", "The magnetic order is undecided, since the lowest states are too close to rank with confidence.", "The gap depends on the order: in r²SCAN+U and on the same k-points, another state, with opposed spins and no net moment, has a gap that is 0.15 eV wider.", "The electrons with a U may settle in several states, and this is the lowest that a search found in this cell."]}, "run_times": {"this_property": ["Our DFT code, r²SCAN+U single point with density of states (9 atoms, 180 k-points, 1,584-point k-mesh for the density of states, spin-polarised): 35 s on 16 vCPUs (AMD EPYC)."]}}